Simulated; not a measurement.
{"formula": "PrNiGa", "space_group": "Pnma", "property": "electron–phonon coupling and superconductivity", "method": {"name": "Harmonic phonons and their coupling to the electrons by linear response in r²SCAN, without spin–orbit coupling, and then the isotropic Eliashberg equations, with an assumed μ* of 0.13, the conventional value (arXiv:cond-mat/9604124), which we take at the phonons' root mean square energy", "program": "our DFT code", "known_error": "In our tests on 39 superconductors it gave 0.3 to 5.5 times the measured transition temperature, and typically 1.3 times, on 20 its λ was typically 1.5 times the value inferred from experiment, and a few metals that hardly superconduct, or don't, got transitions of up to 12 K, but no crystal in those tests has 4f moments."}, "notes": ["The mesh of phonons stands for a supercell 12 Å wide. The electrons' smearing of 0.4 eV, with which the phonons were calculated, can hide a weak charge-density wave. For the sums over the Fermi surface, the phonons and their coupling were interpolated onto a much denser mesh.", "With an eighth of the points on the mesh for the Fermi surface, λ comes out within 1%, and the transition within 0.1 K. The full mesh's density of states is within 3% of the converged one. The phonons' own mesh wasn't refined. At q = (0.5, 0, 0), q = (0.5, 0, 0.5), q = (0.5, 0.5, 0) and q = (0.5, 0.5, 0.5) in the reciprocal axes of the cell that is given, where a distortion would double the primitive cell, the phonons are merely interpolated, so an instability there could be missed.", "The 4f moments of Pr, which would break the pairs and could remove any transition, are left out.", "In our test, V and two compounds of Ni got three to five times their measured transitions, and other crystals that are rich in V, Cr or Ni may too.", "Our own script gets the gap at 0 K, which is Δ and not 2Δ, from the isotropic transition by Mitrović's fit, the coherence length from that gap, and the penetration depth from λ and the plasma energy, as means over directions for a crystal without defects.", "The remaining notes are on the crystal's structure and ground state.", "Pr is calculated as trivalent, with its 4f electrons held in the core, so their moment and levels are left out. Its PAW file is pslibrary's, regenerated with an added f projector that was set by agreement with VASP."], "caution": "Some of these results are doubtful; see the notes after them.", "structure": {"cell": {"a": 7.433, "b": 4.567, "c": 6.8}, "sites": [["Pr", "4c", 0.0329, 0.25, 0.1816], ["Ni", "4c", 0.3513, 0.25, 0.9227], ["Ga", "4c", 0.1828, 0.25, 0.6094]], "relaxed_in": "r²SCAN", "starting_structure": "a calculated one from the Materials Project"}, "values": {"electron_phonon_coupling_lambda": 0.56, "lambda_by_the_element_that_moves": {"Pr": 0.24, "Ni": 0.18, "Ga": 0.14}, "three_lowest_branches_share_of_lambda_percent": 22, "most_strongly_coupled_share_of_the_zone_that_gives_half_of_lambda_percent": 46, "superconducting_temperature_without_4f_moments_K": 1.4, "superconducting_temperature_at_other_mu_star_without_4f_moments_K": {"0.10": 2.2, "0.16": 0.83}, "superconducting_temperature_anisotropic_without_4f_moments_K": 1.4, "superconducting_temperature_by_mcmillans_formula_without_4f_moments_K": 1.6, "superconducting_temperature_by_allen_and_dynes_formula_without_4f_moments_K": 1.6, "superconducting_gap_without_4f_moments_meV": 0.21, "gap_spread_without_4f_moments_percent": 41, "london_penetration_depth_without_4f_moments_nm": 88, "coherence_length_without_4f_moments_nm": 190, "sommerfeld_coefficient_with_phonon_enhancement_mJ_per_K2_per_mol_of_formula_units": 6.6, "states_of_both_spins_at_fermi_level_per_eV_per_atom": 0.6, "plasma_energy_eV": 2.8, "root_mean_square_fermi_speed_1e6_m_per_s": 0.31, "coupling_weighted_logarithmic_mean_phonon_energy_meV": 11, "coupling_weighted_root_mean_square_phonon_energy_meV": 13, "lambda_times_mean_square_phonon_energy_meV2": 99, "phonon_energy_below_which_half_of_lambda_lies_meV": 11, "highest_phonon_energy_meV": 26}, "ground_state": {"method": "r²SCAN", "program": "our DFT code", "energy_above_hull_meV_per_atom": 14, "magnetic_order_without_4f_moments": "none"}, "notes_on_the_results": {"notes": ["The density of states is averaged over much less than 0.1 eV, and a mean over that range differs from it.", "The anisotropic transition temperature is from equations that let the gap vary over the Fermi surface, and follow the density of states away from the Fermi level. At a quarter of that temperature, the middle 90% of the states at the Fermi level have gaps of 0.17 to 0.26 meV, a spread of 41% of their mean.", "The remaining notes are on the crystal's structure and ground state.", "The crystal lies 14 meV per atom above another structure of this formula, one built by analogy with a form of LaNiGa, in space group P2_1/c."]}, "run_times": {"this_property": ["Our DFT code, r²SCAN single point (12 atoms, 54 k-points): 10 s on 4 vCPUs (Intel Xeon).", "Our DFT code, r²SCAN single point (12 atoms, 400 k-points): 9 s on 16 vCPUs (AMD EPYC).", "Our DFT code, r²SCAN relaxation (12 atoms, 168 k-points, 2 steps): 14 s on 16 vCPUs (Intel Xeon).", "Our DFT code, r²SCAN DFPT electron–phonon coupling with its ground state, Boltzmann resistivity and Eliashberg equations (12 atoms, 216 k-points, 8-point q-mesh, 4,096-point fine k- and q-mesh): 2.3 h on 60 vCPUs (Intel Xeon).", "Together these used 141 vCPU-hours."]}}